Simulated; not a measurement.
{"formula": "NiSi", "space_group": "Pmmn", "property": "orbital make-up of the electronic states", "method": {"name": "r²SCAN, with Löwdin's projections of the states", "program": "our DFT code", "known_error": "In our tests on 61 crystals, our DFT code and VASP agreed within 0.05 eV on a centre and 1 point on a share nine times in ten, but another choice of orbitals often changes a share by 10 to 60% of itself, and typically moves a centre by 0.1 eV, or by 0.3 for an early metal's d and 0.7 for a metal's p."}, "notes": ["Our DFT code projects the states on free atoms' orbitals, made orthogonal by Löwdin's method, and our own script averages over energy, so counts and shares are approximate.", "A shell's centre is the mean energy of the middle 80% of its filled states, over all its element's atoms, and its marks are the means around their 10% and 90% points. Its count includes its share of the bonds, so a formally empty shell has one too.", "Energies are from the Fermi level, and states are counted down to −12 eV, or −17 for Si 3p. A shell may have gaps between its marks, so its centre is a mean and needn't be a level. Weight in a distant band can pull a mark far out, and the centre too.", "Densities of states are of both spins, and are converged to about 5%, except beside narrow peaks and in dips. Those at the Fermi level are averaged over about 0.1 eV, so beside a steep edge they take in its tail.", "The rest of the states lies in shells that aren't named, such as most elements' outer s, or in no orbital, as between the atoms. Most metals' empty p shells aren't projected on, so their neighbours' counts and shares take in part of that weight.", "The remaining notes are on the crystal's structure and ground state.", "The measured crystal that matches it was made under high pressure, and may be only metastable at normal pressure.", "A real form can lie above another if it is made at high pressure or temperature. DFT can also misrank two forms, as r²SCAN puts rutile above anatase, and hcp Co above bcc."], "values": {"filled_shells": {"Ni 3d": {"electrons_per_atom": 8.9, "centre_eV": -3.08, "lower_mark_eV": -5.0, "upper_mark_eV": -1.7}, "Si 3p": {"electrons_per_atom": 2.9, "centre_eV": -5.49, "lower_mark_eV": -10.6, "upper_mark_eV": -1.8}}, "states_at_the_fermi_level_per_eV_per_atom": 0.25, "mean_states_per_eV_per_atom_in_ranges_from_the_fermi_level": {"−1.5 to 0 eV": 0.27, "−0.3 to 0 eV": 0.22, "0 to 0.3 eV": 0.29, "0 to 1.5 eV": 0.33}, "shares_at_the_fermi_level_percent": {"Ni 3d": 52, "Si 3p": 31, "the rest": 17}, "states_at_the_fermi_level_per_eV_per_atom_of_its_element": {"Ni 3d": 0.26, "Si 3p": 0.16}}, "structure": {"origin_choice": 2, "cell": {"a": 2.963, "b": 3.272, "c": 4.669}, "sites": [["Ni", "2a", 0.25, 0.25, 0.1569], ["Si", "2a", 0.25, 0.25, 0.6566]], "relaxed_in": "r²SCAN", "starting_structure": "a measured one from the Crystallography Open Database"}, "ground_state": {"method": "r²SCAN", "program": "our DFT code", "energy_above_hull_meV_per_atom": 61, "magnetic_order": "none"}, "notes_on_the_results": {"notes": ["Within 1.5 eV of the Fermi level the density of states, per eV and atom and averaged over about 0.1 eV, is highest (0.95) at the lower end of that range. Within 1.5 eV of the Fermi level it is lowest (0.13) at −0.45 eV.", "The remaining notes are on the crystal's structure and ground state.", "The crystal lies 61 meV per atom above another structure of this formula, a measured one (COD 2300558) in space group Pnma."]}, "run_times": {"this_property": ["Our DFT code, r²SCAN single point with density of states (4 atoms, 1,056 k-points, 6,160-point k-mesh for the density of states): 18 s on 4 vCPUs (AMD EPYC)."]}}